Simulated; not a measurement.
{"formula": "C13H11N3O2", "space_group": "P-1", "property": "Bader charges", "method": {"name": "r²SCAN+rVV10, with Bader's analysis of the density", "program": "our DFT code", "known_error": "In our tests on over 100 crystals, our DFT code's and VASP's mean charges of an element differed by 0.01 e in the median, and by about 0.3 e at most, in perchlorates, where our DFT code's match a calculation with all the electrons."}, "notes": ["Sites are numbered by element in the order of the structure's list, and are given only where an element's atoms differ by 0.05 e or more.", "A Bader charge is not an oxidation state: in a salt it's usually smaller, and in an alloy it also counts how the atoms share the space.", "Our own script averages the atoms' charges, and gives any maximum of the density on a bond between two like atoms of a non-metal or metalloid to those atoms.", "The remaining notes are on the crystal's structure and ground state.", "In a crystal of molecules, the gap in r²SCAN+rVV10 was typically 35 to 45% narrower than by G₀W₀ in our tests."], "values": {"mean_charges_e": {"C": 0.37, "H": 0.14, "O": -1.19, "N": -1.31}, "charges_of_unlike_sites_e": {"C1": 0.0, "C2": 1.17, "C3": -0.01, "C4": 0.01, "C5": 0.57, "C6": 1.63, "C7": -0.03, "C8": 0.08, "C9": 0.93, "C10": -0.01, "C11": 0.43, "C12": 0.0, "C13": 0.0, "H1": 0.13, "H2": 0.48, "H3": 0.04, "H4": 0.49, "H5": 0.08, "H6": 0.04, "H7": 0.03, "H8": 0.01, "H9": 0.07, "H10": 0.12, "H11": 0.07, "O1": -1.15, "O2": -1.23}, "mean_basin_volumes_Å3": {"C": 9.1, "H": 5.7, "O": 15.0, "N": 17.8}}, "structure": {"cell": {"a": 7.524, "b": 8.512, "c": 9.322, "alpha": 67.9, "beta": 76.64, "gamma": 86.52}, "sites": [["C", "2i", 0.0385, 0.0652, 0.2028], ["C", "2i", 0.0494, 0.219, 0.6089], ["C", "2i", 0.0713, 0.0378, 0.6574], ["C", "2i", 0.1603, 0.996, 0.1049], ["C", "2i", 0.1631, 0.816, 0.1569], ["C", "2i", 0.2096, 0.9626, 0.5635], ["C", "2i", 0.2694, 0.0988, 0.9581], ["C", "2i", 0.2769, 0.7467, 0.0514], ["C", "2i", 0.2778, 0.569, 0.0908], ["C", "2i", 0.3385, 0.5242, 0.6823], ["C", "2i", 0.3473, 0.7035, 0.5634], ["C", "2i", 0.38, 0.0278, 0.8602], ["C", "2i", 0.3837, 0.8515, 0.907], ["H", "2i", 0.0308, 0.2017, 0.1656], ["H", "2i", 0.1123, 0.449, 0.4246], ["H", "2i", 0.2018, 0.4681, 0.7118], ["H", "2i", 0.217, 0.2742, 0.3914], ["H", "2i", 0.2642, 0.2351, 0.9254], ["H", "2i", 0.3105, 0.7105, 0.4543], ["H", "2i", 0.3726, 0.5214, 0.7908], ["H", "2i", 0.4358, 0.447, 0.6333], ["H", "2i", 0.4656, 0.1052, 0.7476], ["H", "2i", 0.4721, 0.7952, 0.8312], ["H", "2i", 0.481, 0.7654, 0.5333], ["O", "2i", 0.2136, 0.7947, 0.6382], ["O", "2i", 0.3107, 0.0404, 0.4353], ["N", "2i", 0.0642, 0.7125, 0.2985], ["N", "2i", 0.1447, 0.3247, 0.4686], ["N", "2i", 0.2794, 0.4245, 0.1183]], "relaxed_in": "r²SCAN+rVV10", "starting_structure": "a measured one from the Crystallography Open Database"}, "ground_state": {"method": "r²SCAN+rVV10", "program": "our DFT code", "energy_above_hull_meV_per_atom": 202, "magnetic_order": "none"}, "notes_on_the_results": {"notes": ["The remaining notes are on the crystal's structure and ground state.", "Its volume ends 7% smaller than in the measured structure from which it began. The calculation leaves out thermal and zero-point expansion."]}, "run_times": {"this_property": ["Our DFT code, r²SCAN+rVV10 single point with Bader charges (58 atoms, 80 k-points): 28 s on 16 vCPUs (AMD EPYC)."]}}